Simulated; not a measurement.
{"formula": "YIrPdSi2", "space_group": "I-4m2", "property": "band gap", "method": {"name": "HSE06, without phonons or spin–orbit coupling", "program": "dft", "known_error": "In our tests HSE06 closed several narrow gaps, of up to 0.3 eV, and an optical one of 0.75 eV. A zero can also be false where the real crystal has a lower symmetry."}, "structure": {"cell": {"a": 4.08, "c": 9.979}, "sites": [["Y", "2a", 0, 0, 0], ["Ir", "2c", 0, 0.5, 0.25], ["Pd", "2d", 0, 0.5, 0.75], ["Si", "4e", 0, 0, 0.3814]], "relaxed_in": "r²SCAN", "starting_structure": "a calculated one from the Open Quantum Materials Database"}, "values": {"band_gap_eV": 0.0, "band_gap_with_spin_orbit_eV": null}, "ground_state": {"method": "r²SCAN", "program": "dft", "energy_above_hull_meV_per_atom": 59, "band_gap_eV": 0.0, "band_gap_with_spin_orbit_eV": 0.0, "magnetic_order": "none"}, "notes_on_the_results": {"notes": ["HSE06 with spin–orbit coupling wasn't run, since so plain a metal would have no gap with it either."]}, "run_times": {"this_property": ["HSE06 single point with band energies (5 atoms, 243 k-points, bands at 6 k-points): 19 s on 16 vCPUs (AMD EPYC)."]}}